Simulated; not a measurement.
{"formula": "Ta2Pd4Pt", "space_group": "C2/m", "property": "plasma frequency and Fermi velocity", "method": {"name": "r²SCAN", "program": "The DFT code and BoltzTraP2 26.3.1", "known_error": "In our tests on 28 metals, its plasma frequencies missed the measured ones by 13% in the median and were mostly too high, most of all in the magnets Fe and FeSn, at 1.7 and 2.6 times the measured."}, "notes": ["BoltzTraP2 interpolated the bands from 523 irreducible k-points. The sums over the Fermi surface are at 300 K, without spin–orbit coupling. The plasma frequency is Drude's, unscreened. All electrons are taken to have one mean free path λ, which isn't calculated. Correlations that make electrons heavier are left out."], "values": {"plasma_frequency_eV": 3.5, "rms_fermi_velocity_1e5_m_per_s": 3.87, "resistivity_times_mean_free_path_1e-16_ohm_m2": 17.3, "lowest_plasma_frequency_eV": 2.69, "highest_plasma_frequency_eV": 4.13, "resistivity_times_mean_free_path_along_best_axis_1e-16_ohm_m2": 11.9, "resistivity_times_mean_free_path_along_worst_axis_1e-16_ohm_m2": 27.6}, "structure": {"cell": {"a": 9.013, "b": 3.786, "c": 6.39, "beta": 96.21}, "sites": [["Ta", "4i", 0.4225, 0, 0.2727], ["Pd", "4i", 0.1372, 0, 0.4305], ["Pd", "4i", 0.2856, 0, 0.8566], ["Pt", "2a", 0, 0, 0]], "relaxed_in": "r²SCAN", "starting_structure": "a calculated one from the Alexandria database"}, "ground_state": {"method": "r²SCAN", "program": "dft", "energy_above_hull_meV_per_atom": 45, "magnetic_order": "none"}, "notes_on_the_results": {"notes": ["The plasma frequency is 4.13 eV along b, 3.53 at 8° from the normal to the ab plane and 2.69 at 8° from a, with a root mean square of 3.50. On their own k-mesh, these sums have 0.49 states per eV and atom at the Fermi level.", "The resistivity times λ is 11.9 × 10⁻¹⁶ Ω m² along b, 18.9 at 9° from the normal to the ab plane and 27.6 at 9° from a, with a harmonic mean of 17.3."]}, "run_times": {"this_property": ["r²SCAN single point with band energies, 3 runs (7 atoms, 432 k-points): from 10 s (bands at 208 k-points) to 15 s (bands at 320 k-points) on 16 vCPUs (AMD EPYC), summing to 37 s.", "BoltzTraP2, band interpolation and Boltzmann transport, 2 runs (7 atoms, 4 bands): 5 s (208 irreducible k-points) and 6 s (523 irreducible k-points) on 4 vCPUs (AMD EPYC).", "Together these used 11 vCPU-minutes."]}}